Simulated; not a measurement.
{"formula": "Ca3Pt7Ga2", "space_group": "R-3m", "property": "electric field gradients and quadrupole couplings", "method": {"name": "r²SCAN", "program": "dft", "known_error": "These runs use's own PAW data, which differ from the ground state's."}, "notes": ["The gradients are for atoms at rest. Vzz is the tensor's principal value of largest size. A coupling is the size of eQVzz/h, for the isotope's tabulated quadrupole moment Q (Stone, IAEA, INDC(NDS)-0833, 2021). A site's number counts its element's sites in the structure's order.", "Spin–orbit coupling is left out, which can move the gradients at and beside Pt. In our tests it moved some heavy elements' by next to nothing, and Bi's in Bi₂Se₃ by over half."], "caution": "Some of these results are doubtful; see the notes after them.", "values": {"sites": {"Ca1": {"Vzz_1e21_V_per_m2": 1.25, "asymmetry": 0.0, "isotope": "43Ca", "quadrupole_coupling_size_MHz": 1.23, "highest_NQR_line_MHz": 0.263}, "Ca2": {"Vzz_1e21_V_per_m2": 0.2, "asymmetry": 0.0, "isotope": "43Ca", "quadrupole_coupling_size_MHz": 0.193, "highest_NQR_line_MHz": 0.041}, "Pt1": {"Vzz_1e21_V_per_m2": -18.0, "asymmetry": 0.0, "Vzz_axis": "along c"}, "Pt2": {"Vzz_1e21_V_per_m2": -23.9, "asymmetry": 0.4, "Vzz_axis": "at 42° to its shortest bond (to Ga)"}, "Ga": {"Vzz_1e21_V_per_m2": -8.73, "asymmetry": 0.0, "isotope": "69Ga", "quadrupole_coupling_size_MHz": 36.1, "highest_NQR_line_MHz": 18.1}}}, "structure": {"cell": {"a": 5.529, "c": 24.885}, "sites": [["Ca", "3a", 0, 0, 0], ["Ca", "6c", 0, 0, 0.1405], ["Pt", "3b", 0, 0, 0.5], ["Pt", "18h", 0.1658, 0.8342, 0.2547], ["Ga", "6c", 0, 0, 0.3336]], "relaxed_in": "r²SCAN", "starting_structure": "a guess, made by putting other elements into another crystal's structure, and relaxing or resizing it with learned potentials"}, "ground_state": {"method": "r²SCAN", "program": "dft", "energy_above_hull_meV_per_atom": 9, "magnetic_order": "none"}, "notes_on_the_results": {"notes": ["By Löwdin's projections in the DFT code, Pt1's d orbitals hold 9.05 electrons, and dxy + dx²−y² − (dxz + dyz)/2 − dz² is +0.18, with z along the axis of Vzz; Pt2's d orbitals hold 9.04 electrons, and dxy + dx²−y² − (dxz + dyz)/2 − dz² is +0.13, with z along the axis of Vzz. These counts move charge from anions to cations, so they compare only between sites with like neighbours, and to about 0.03 electron. A positive imbalance makes Vzz more positive, but uneven p orbitals, which aren't counted, often outweigh it.", "The gradient at Pt1 and Pt2 is what is left of large parts that cancel.", "At Ca1, Ca2 and Ga, a coarser mesh of k-points may change the gradient by up to a quarter, or by 0.04 × 10²¹ V/m² where it is small.", "We haven't compared a gradient at Pt1 and Pt2 with measurement, so the known error doesn't cover it."]}, "run_times": {"this_property": ["r²SCAN single point with electric field gradients (12 atoms, 864 k-points): 43 s on 4 vCPUs (Intel Xeon).", "r²SCAN single point with electric field gradients on a coarser k-mesh as a check (12 atoms, 500 k-points): 36 s on 4 vCPUs (Intel Xeon).", "r²SCAN single point (12 atoms, 500 k-points): 38 s on 4 vCPUs (AMD EPYC).", "Together these used 7.8 vCPU-minutes."]}}